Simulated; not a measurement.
{"formula": "Rb3Th2PuSe6", "space_group": "C2/m", "property": "magnetic ground state among collinear orders", "method": {"name": "r²SCAN+rVV10", "program": "dft", "known_error": "On compounds of Ce, Yb and the actinides in our tests, it told rightly whether a magnet has a net moment or is an antiferromagnet in 29 of 41, and gave moments to 30 of 43 that have no magnetic order."}, "notes": ["The moments are spins alone, and a site's is that within a sphere whose radius is about 0.4 of its atom's shortest bond.", "The values with spin–orbit coupling rest on a further run, with no atom moved and the spins started along c. All the others leave it out. A small change in an actinide's spin doesn't show that the coupling matters little.", "A partly filled 5f shell has several states in r²SCAN, and a calculation can end in one that is up to 0.1 eV per atom above the lowest, with another gap and another ranking of the magnetic orders. In our tests, r²SCAN's volumes for metals with moments on plutonium ran from 6% too small to 10% too large.", "The moments on plutonium are the spins alone, without the orbital moment, which opposes the spin and is usually as large or larger. The real moments on plutonium, and their order, may be quite different, and in many such metals they vanish. With five 5f electrons plutonium's real moment is about 1 μB at most, and with six it is zero, so a larger spin here doesn't mean a larger real moment.", "DFT can miss strong correlation in the 5f bands of plutonium, so the real states at the Fermi level may be quite different.", "r²SCAN+rVV10 can give a metal moments that are too large, or that the real one lacks, and can choose the wrong order."], "caution": "Some of these results are doubtful; see the notes after them.", "values": {"magnetic_order": "antiferromagnetic", "kind_of_order_is_decided_in_this_method": true, "net_moment_μB_per_formula_unit": 0.0, "site_moments_μB": {"Th": [0.17, -0.17], "Pu": [5.27, -5.27]}, "with_spin_orbit": {"sizes_of_spin_moments_μB": {"Th": 0.17, "Pu": 5.05}}, "without_it_on_the_same_k_points": {"sizes_of_spin_moments_μB": {"Th": 0.17, "Pu": 5.27}}, "list_of_orders": [{"order": "the ground state's order (spins opposed in none of the Pu–Pu pairs at 7.44 Å and all at 8.33 Å)", "energy_meV_per_magnetic_atom": -6.6}, {"order": "parallel spins", "energy_meV_per_magnetic_atom": 0}, {"order": "spins opposed in 2/3 of the Pu–Pu pairs at 7.44 Å and all at 8.33 Å", "energy_meV_per_magnetic_atom": 1.1}, {"order": "spins opposed in 2/3 of the Pu–Pu pairs at 7.44 Å and none at 8.33 Å", "energy_meV_per_magnetic_atom": 2.8}]}, "structure": {"cell": {"a": 7.442, "b": 12.886, "c": 8.334, "beta": 107.31}, "sites": [["Rb", "2a", 0, 0, 0], ["Rb", "4g", 0, 0.3352, 0], ["Th", "4h", 0, 0.167, 0.5], ["Pu", "2d", 0, 0.5, 0.5], ["Se", "4i", 0.2295, 0, 0.7052], ["Se", "8j", 0.2382, 0.3308, 0.7063]], "relaxed_in": "r²SCAN+rVV10", "starting_structure": "a calculated one from the Alexandria database"}, "ground_state": {"method": "r²SCAN+rVV10", "program": "dft", "energy_above_hull_meV_per_atom": 30}, "notes_on_the_results": {"notes": ["By their coarse meshes of k-points, the list's energies can be several meV off.", "Spins are parallel out to 7.44 Å, and opposed in all of the Pu–Pu pairs at 8.33 Å and in all at 9.38 Å. The spins form alternating (001) layers, 8.0 Å apart. With its spins parallel, the net moment is 6.63 μB per formula unit, which counts the spin outside the spheres too.", "This is the lowest state found from six collinear starts. The list's distances and energies, per Pu, are from rougher runs with fewer k-points, on the structure relaxed from parallel spins. With the full k-points, and relaxed only where that promised a gain, this state lies 11.3 meV per Pu below parallel spins. Relaxing this order promised next to no gain, so its structure is the one to which the parallel start relaxed.", "Spin–orbit coupling takes the ground state's density of states at the Fermi level from 0.30 to 0.40 per eV per atom."]}}